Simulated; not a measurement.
{"formula": "PbTiO3", "space_group": "P4mm", "property": "a dopant's or impurity's charge states, levels and formation energy", "of": {"defect": "interstitial Cr"}, "series": ["Guests between the atoms in PbTiO3 (P4mm)", "Cr between the atoms in different crystals"], "results": {"r²SCAN": {"method": {"name": "r²SCAN supercell at one k-point, searched from several starting structures in PBEsol, corrected for its size, and set against HSE06's band edges, with the energies of the states that are stable or nearly so from a larger supercell of 115 atoms", "program": "VASP 6.6.1 for the supercells and the alignment of the band edges, and our DFT code for the host's permittivities, gap in HSE06 and competing phases, with our own scripts for the search, the relaxations and the size correction", "known_error": "As it's run here, against 10 measured levels of interstitials (all in Si or Ge), this method was 0.08 eV off on average, or 7% of the gap (18% at worst), where guessing mid-gap is 27% off. Any that it didn't find in the gap (2) count as at its edge. That passed our mark. The tests of the method as it's run here weren't blind: the calculation, and our rules for which values count, were refined after results on those cases had been seen, though nothing was fitted to them. Formation energies were checked only for 8 interstitial 3d metals in Si, and were 0.43 eV (16%) from measured ones on average, and mostly too low.", "formation_energies": "They are VASP's, all lowered by 0.05 eV, which is our DFT code's difference from it on single points at a charge of +2, each with its own elements. That is because VASP's PAW files here are lighter."}, "values": {"host_band_gap_in_HSE06_eV": 3.06, "stable_charges": [5, 4, 3, 2, 0], "further_charges_may_be_stable": true, "transition_levels": [{"charges": "+5/+4", "above_valence_band_eV": 0.14, "below_conduction_band_eV": 2.92}, {"charges": "+4/+3", "above_valence_band_eV": 0.24, "below_conduction_band_eV": 2.81}, {"charges": "+3/+2", "above_valence_band_eV": 0.92, "below_conduction_band_eV": 2.13}, {"charges": "+2/0", "above_valence_band_eV": null, "below_conduction_band_eV": null}], "formation_energy_with_fermi_level_at_valence_band_top_eV": {"+6": -2.33, "+5": -2.46, "+4": -2.33, "+3": -2.08, "+2": -1.16, "+1": 1.84, "0": null}, "formation_energy_with_fermi_level_in_mid_gap_eV": 1.89, "growth_for_these_energies": {"favours_the_defect": "most", "chemical_potentials_from_elements_at_0_K_eV": {"Cr": -2.1}, "in_equilibrium_with": ["elemental Pb", "solid Cr₂O₃ from the Materials Project", "solid PbTi₃O₇ from the Materials Project"]}, "unpaired_electrons": {"+5": 1, "+4": 2, "+3": 3, "+2": 4, "0": 2}, "capture_of_a_carrier": {"charge_before": 3, "captures": "electron", "zero_phonon_line_eV": 2.14, "relaxation_energy_eV": 0.41, "mean_phonon_energy_meV": 56, "huang_rhys_factor": 7.3, "classical_barrier_to_nonradiative_capture_eV": 1.84, "emission_peak_if_radiative_eV": 1.73, "emission_width_at_300_K_eV": 0.4}}, "bader_charges": {"method": "Bader's partition of r²SCAN's density in our DFT code, on VASP's structures and spins, in units of e. They are usually much smaller than formal charges.", "by_the_cell's_charge": {"+5": {"guest": 1.93, "nearest_neighbours": [{"element": "O", "count": 5, "mean_charge": -1.12, "in_the_perfect_crystal": -1.25}]}, "+4": {"guest": 1.86, "nearest_neighbours": [{"element": "O", "count": 5, "mean_charge": -1.17, "in_the_perfect_crystal": -1.25}]}, "+3": {"guest": 1.64, "nearest_neighbours": [{"element": "O", "count": 4, "mean_charge": -1.27, "in_the_perfect_crystal": -1.27}]}, "+2": {"guest": 1.39, "nearest_neighbours": [{"element": "O", "count": 4, "mean_charge": -1.29, "in_the_perfect_crystal": -1.27}]}, "0": {"guest": 1.19, "nearest_neighbours": [{"element": "O", "count": 4, "mean_charge": -1.3, "in_the_perfect_crystal": -1.27}]}}}, "second_code": {"method": "Our DFT code repeated the stable states in r²SCAN as single points on VASP's structures and spins, with its own PAW files and its own energies of the elements. It then searched each for a lower electronic state, with the spin free and the atoms held. The structures, the band edges, any change in a larger supercell and any hydrogen-like estimate are taken from the first calculation, so those aren't checked.", "levels_above_valence_band": {"(+5/+4)": {"VASP_eV": 0.14, "dft_eV": 0.16, "difference_as_percent_of_the_gap": 0.8}, "(+4/+3)": {"VASP_eV": 0.24, "dft_eV": 0.24, "difference_as_percent_of_the_gap": -0.2}, "(+3/+2)": {"VASP_eV": 0.92, "dft_eV": 0.97, "difference_as_percent_of_the_gap": 1.6}}, "formation_energy_from_the_elements_in_mid_gap": {"VASP_eV": -0.15, "dft_eV": -0.2, "difference_as_percent": -36.5}, "search_by_charge": {"+5": "It found no state more than 0.05 eV lower.", "+4": "It found no state more than 0.05 eV lower.", "+3": "It found no state more than 0.05 eV lower.", "+2": "It found no state more than 0.05 eV lower.", "0": "It found no state more than 0.05 eV lower."}}}, "HSE06": {"method": {"name": "HSE06 supercell at one k-point, with the atoms relaxed from where r²SCAN left them after a search in PBEsol, and also from where the other hybrid did, and corrected for its size, with r²SCAN's changes of energy in a larger supercell of 115 atoms", "program": "Our DFT code, after the semilocal runs in VASP 6.6.1, with our own scripts for the search, the relaxations and the size correction", "known_error": "As it's run here, against 9 measured levels of interstitials (all in Si or Ge), this method was 0.13 eV off on average, or 12% of the gap (28% at worst), where guessing mid-gap is 26% off. Any that it didn't find in the gap (2) count as at its edge. That missed our pass mark, since it lacked over a fifth of the levels. It gave no value for 1 more. The tests of the method as it's run here weren't blind: the calculation, and our rules for which values count, were refined after results on those cases had been seen, though nothing was fitted to them."}, "values": {"host_band_gap_eV": 3.12, "stable_charges": [6, 3, 2, 1, 0], "further_charges_may_be_stable": true, "transition_levels": [{"charges": "+6/+3", "above_valence_band_eV": 0.11, "below_conduction_band_eV": 3.01}, {"charges": "+3/+2", "above_valence_band_eV": 0.84, "below_conduction_band_eV": 2.27}, {"charges": "+2/+1", "above_valence_band_eV": 2.82, "below_conduction_band_eV": 0.29}, {"charges": "+1/0", "above_valence_band_eV": 2.93, "below_conduction_band_eV": 0.18, "doubt": "One of its states may have a widely spread carrier, so it is less sure"}], "capture_of_a_carrier": {"charge_before": 3, "captures": "electron", "zero_phonon_line_eV": 2.27, "relaxation_energy_eV": 0.59, "mean_phonon_energy_meV": 62, "huang_rhys_factor": 9.6, "classical_barrier_to_nonradiative_capture_eV": 1.2, "emission_peak_if_radiative_eV": 1.68, "emission_width_at_300_K_eV": 0.49}}}, "DD-RSH-CAM": {"method": {"name": "DD-RSH-CAM supercell at one k-point, with the atoms relaxed from where r²SCAN left them after a search in PBEsol, and corrected for its size, with r²SCAN's changes of energy in a larger supercell of 115 atoms", "program": "Our DFT code, after the semilocal runs in VASP 6.6.1, with our own scripts for the search, the relaxations and the size correction", "known_error": "As it's run here, against 9 measured levels of interstitials (all in Si or Ge), this method was 0.23 eV off on average, or 20% of the gap (54% at worst), and mostly too high, where guessing mid-gap is 26% off. Any that it didn't find in the gap (2) count as at its edge. That missed our pass mark, since it lacked over a fifth of the levels. It gave no value for 1 more. The tests of the method as it's run here weren't blind: the calculation, and our rules for which values count, were refined after results on those cases had been seen, though nothing was fitted to them."}, "values": {"host_band_gap_eV": 3.86, "stable_charges": [6, 3, 2, 1, 0], "further_charges_may_be_stable": true, "transition_levels": [{"charges": "+6/+3", "above_valence_band_eV": 0.25, "below_conduction_band_eV": 3.61}, {"charges": "+3/+2", "above_valence_band_eV": 1.11, "below_conduction_band_eV": 2.75}, {"charges": "+2/+1", "above_valence_band_eV": 2.95, "below_conduction_band_eV": 0.91}, {"charges": "+1/0", "above_valence_band_eV": 3.39, "below_conduction_band_eV": 0.47, "doubt": "One of its states may have a widely spread carrier, so it is less sure"}]}}}, "formation_energy_from_the_elements_in_mid_gap": {"about": "The guest comes from its element at 0 K, and any atom that it replaces returns to its own, so no compound limits their chemical potentials. The Fermi level is in the middle of HSE06's gap, and each method has its own lowest charge there. The elements have r²SCAN's structures and magnetic orders in each method, but for weak moments and moves worth under 0.05 eV, and any change that r²SCAN found in a larger supercell is added in each. Unless it's noted otherwise, the r²SCAN and rev-vdW-DF2 values are VASP's, shifted by our DFT code's difference from it on single points in r²SCAN. The HSE06 value comes from the same code and supercells as its levels, with no dispersion forces. The rev-vdW-DF2 value comes from single points in VASP on r²SCAN's structures and spins, at each charge within 0.5 eV of the lowest in r²SCAN. HSE06's and rev-vdW-DF2's formation energies haven't been checked against measurements. HSE06's value rests on elemental Cr, and a hybrid is poorly suited to a magnetic metal.", "r²SCAN": {"program": "VASP, shifted towards our DFT code", "charge": 2, "energy_eV": -0.2}, "HSE06": {"program": "our DFT code", "charge": 2, "energy_eV": -0.56, "by_charge_with_fermi_level_at_valence_band_top_eV": {"+6": -4.84, "+3": -4.52, "+2": -3.68, "+1": -0.86, "0": 2.07}}, "rev-vdW-DF2": {"program": "VASP, shifted towards our DFT code", "charge": 2, "energy_eV": 0.39}, "agreement": {"on_the_sign": "they disagree", "spread_eV": 0.95, "spread_as_percent_of_the_mean_size": 248}}, "explaining_quantities": {"about": "These are for the first supercell, and the charges that came out stable, except those whose energy is only an estimate. Each functional relaxes from the last one's structure, and stops once it's predicted to gain under 8 meV more (16 in r²SCAN, after its first step), so distances may be a few hundredths of an Å off its own minimum, or still the last one's. One k-point can split bonds that should be equal, by as much as 6% for a soft centre in a narrow gap, and so a splitting of that size doesn't show a real distortion. A guest's move off its site may be false too. Orbitals are Kohn–Sham ones at the supercell's one k-point, which misses the band edges, and count from that functional's own valence-band top with no correction for the cell's charge, so they aren't transition levels. The nearest atoms needn't all be bonded.", "host_band_edges_on_r²SCAN's_structure_with_the_mean_potentials_aligned": {"r²SCAN": {"valence_band_top_eV": 0.0, "conduction_band_bottom_eV": 2.14}, "HSE06": {"valence_band_top_eV": -0.37, "conduction_band_bottom_eV": 2.69}}, "host_static_permittivity_in_r²SCAN_principal_values": [16.8, 52.2, 52.2], "r²SCAN": {"moments_and_shares": "within VASP's atomic spheres", "by_charge": {"+5": {"nearest_atoms_Å": {"O": [1.81, 1.83, 1.85, 1.9, 1.9]}, "largest_move_of_a_host_atom_Å": 0.99, "the_cell's_moment_μB": 1, "moment_on_the_guest_μB": 1.24, "highest_filled_orbital": {"eV": -0.45, "percent_on_the_guest": 53}, "lowest_empty_orbital": {"eV": 0.42, "percent_on_the_guest": 50}}, "+4": {"nearest_atoms_Å": {"O": [1.87, 1.87, 1.87, 1.92, 1.93]}, "largest_move_of_a_host_atom_Å": 1.01, "the_cell's_moment_μB": 2, "moment_on_the_guest_μB": 1.79, "highest_filled_orbital": {"eV": -0.04, "percent_on_the_guest": 43}, "lowest_empty_orbital": {"eV": 0.97, "percent_on_the_guest": 66}}, "+3": {"nearest_atoms_Å": {"O": [1.9, 1.9, 1.9, 1.91]}, "largest_move_of_a_host_atom_Å": 1.06, "the_cell's_moment_μB": 3, "moment_on_the_guest_μB": 2.56, "highest_filled_orbital": {"eV": 0.07, "percent_on_the_guest": 71}, "lowest_empty_orbital": {"eV": 0.88, "percent_on_the_guest": 55}}, "+2": {"nearest_atoms_Å": {"O": [1.93, 1.93, 1.93, 1.93]}, "largest_move_of_a_host_atom_Å": 0.96, "the_cell's_moment_μB": 4, "moment_on_the_guest_μB": 2.99, "highest_filled_orbital": {"eV": 0.61, "percent_on_the_guest": 53}, "lowest_empty_orbital": {"eV": 2.0, "percent_on_the_guest": 3}}, "0": {"is_settled": false, "nearest_atoms_Å": {"O": [1.94, 1.95, 1.95, 1.95]}, "largest_move_of_a_host_atom_Å": 0.85, "the_cell's_moment_μB": 2, "moment_on_the_guest_μB": 2.45, "highest_filled_orbital": {"eV": 1.99, "percent_on_the_guest": 36}, "lowest_empty_orbital": {"eV": 2.38, "percent_on_the_guest": 6}}}}, "HSE06": {"moments_and_shares": "Hirshfeld's and Voronoi's, in our DFT code", "by_charge": {"+6": {"nearest_atoms_Å": {"O": [1.73, 1.79, 1.83, 1.89, 1.91]}, "largest_move_of_a_host_atom_Å": 1.71, "the_cell's_moment_μB": 2, "moment_on_the_guest_μB": 1.81, "highest_filled_orbital": {"eV": -0.55, "percent_on_the_guest": 16}, "lowest_empty_orbital": {"eV": 2.47, "percent_on_the_guest": 55}}, "+3": {"nearest_atoms_Å": {"O": [1.89, 1.9, 1.9, 1.9]}, "largest_move_of_a_host_atom_Å": 1.09, "the_cell's_moment_μB": 3, "moment_on_the_guest_μB": 2.69, "highest_filled_orbital": {"eV": -0.61, "percent_on_the_guest": 5}, "lowest_empty_orbital": {"eV": 1.77, "percent_on_the_guest": 53}}, "+2": {"nearest_atoms_Å": {"O": [1.93, 1.93, 1.93, 1.93]}, "largest_move_of_a_host_atom_Å": 1.04, "the_cell's_moment_μB": 4, "moment_on_the_guest_μB": 3.28, "highest_filled_orbital": {"eV": 0.55, "percent_on_the_guest": 47}, "lowest_empty_orbital": {"eV": 3.02, "percent_on_the_guest": 2}}, "+1": {"nearest_atoms_Å": {"O": [1.95, 1.95, 1.95, 1.96]}, "largest_move_of_a_host_atom_Å": 1.12, "the_cell's_moment_μB": 3, "moment_on_the_guest_μB": 3.26, "highest_filled_orbital": {"eV": 1.95, "percent_on_the_guest": 4}, "lowest_empty_orbital": {"eV": 3.26, "percent_on_the_guest": 1}}, "0": {"nearest_atoms_Å": {"O": [1.95, 1.95, 1.96, 1.96]}, "largest_move_of_a_host_atom_Å": 0.89, "the_cell's_moment_μB": 2, "moment_on_the_guest_μB": 2.84, "highest_filled_orbital": {"eV": 2.4, "percent_on_the_guest": 27}, "lowest_empty_orbital": {"eV": 3.22, "percent_on_the_guest": 1}}}}, "DD-RSH-CAM": {"moments_and_shares": "Hirshfeld's and Voronoi's, in our DFT code", "by_charge": {"+6": {"nearest_atoms_Å": {"O": [1.72, 1.78, 1.82, 1.89, 1.9]}, "largest_move_of_a_host_atom_Å": 1.79, "the_cell's_moment_μB": 2, "moment_on_the_guest_μB": 1.9, "highest_filled_orbital": {"eV": -0.6, "percent_on_the_guest": 0}, "lowest_empty_orbital": {"eV": 3.19, "percent_on_the_guest": 52}}, "+3": {"nearest_atoms_Å": {"O": [1.89, 1.9, 1.9, 1.9]}, "largest_move_of_a_host_atom_Å": 1.12, "the_cell's_moment_μB": 3, "moment_on_the_guest_μB": 2.75, "highest_filled_orbital": {"eV": -0.65, "percent_on_the_guest": 0}, "lowest_empty_orbital": {"eV": 2.47, "percent_on_the_guest": 52}}, "+2": {"nearest_atoms_Å": {"O": [1.94, 1.94, 1.94, 1.94]}, "largest_move_of_a_host_atom_Å": 1.12, "the_cell's_moment_μB": 4, "moment_on_the_guest_μB": 3.41, "highest_filled_orbital": {"eV": 0.38, "percent_on_the_guest": 44}, "lowest_empty_orbital": {"eV": 3.76, "percent_on_the_guest": 2}}, "+1": {"nearest_atoms_Å": {"O": [1.94, 1.94, 1.94, 1.95]}, "largest_move_of_a_host_atom_Å": 1.18, "the_cell's_moment_μB": 3, "moment_on_the_guest_μB": 3.41, "highest_filled_orbital": {"eV": 1.19, "percent_on_the_guest": 1}, "lowest_empty_orbital": {"eV": 3.94, "percent_on_the_guest": 1}}, "0": {"nearest_atoms_Å": {"O": [1.95, 1.95, 1.95, 1.96]}, "largest_move_of_a_host_atom_Å": 0.93, "the_cell's_moment_μB": 2, "moment_on_the_guest_μB": 3.13, "highest_filled_orbital": {"eV": 2.62, "percent_on_the_guest": 19}, "lowest_empty_orbital": {"eV": 3.9, "percent_on_the_guest": 1}}}}}, "structure": {"host": {"relaxed_in": "r²SCAN", "relaxed_by": "our DFT code", "cell": {"a": 3.842, "c": 4.483}, "sites": [["Pb", "1a", 0, 0, 0], ["Ti", "1b", 0.5, 0.5, 0.4515], ["O", "1b", 0.5, 0.5, 0.8398], ["O", "2c", 0.5, 0, 0.3487]], "starting_structure": "a measured one from the Crystallography Open Database"}, "defect_in_r²SCAN": {"supercell_vectors_Å": [[7.685, -3.842, 4.483], [3.842, 7.685, -4.483], [-3.842, 7.685, 4.483]], "the_16_nearest_atoms_from_the_guest_by_charge_Å": {"+5": [["O", 0.33, -1.49, -0.98], ["O", -1.5, 0.32, -1.0], ["O", -1.14, -1.12, 0.93], ["O", 1.87, 0.17, -0.26], ["O", 0.2, 1.86, -0.35], ["Pb", 0.28, 0.29, 2.61], ["Ti", -1.81, -1.79, -0.79], ["Ti", 2.23, -1.8, -0.23], ["Ti", -1.79, 2.23, -0.31], ["Pb", 0.32, 0.3, -3.03], ["Ti", 2.16, 2.19, -0.03], ["O", -1.83, 2.14, 1.46], ["O", 2.08, -1.92, 1.53], ["O", 2.22, 2.22, 1.74], ["O", -1.7, -1.71, -2.82], ["O", -1.61, -3.6, -0.7]], "+4": [["O", 1.16, 1.11, 0.96], ["O", 1.53, -0.29, -1.03], ["O", -0.32, 1.57, -0.97], ["O", -0.18, -1.88, -0.32], ["O", -1.9, -0.16, -0.34], ["Ti", 1.8, 1.81, -0.72], ["Pb", -0.34, -0.28, 2.65], ["Ti", 1.81, -2.2, -0.31], ["Ti", -2.24, 1.82, -0.24], ["Pb", -0.26, -0.12, -2.97], ["Ti", -2.17, -2.13, -0.06], ["O", 1.88, -2.16, 1.47], ["O", -2.16, 1.9, 1.52], ["O", -2.24, -2.18, 1.7], ["O", 1.75, 1.79, -2.81], ["O", 1.62, 3.61, -0.55]], "+3": [["O", 0.0, 1.9, -0.09], ["O", 1.9, 0.01, -0.08], ["O", -1.9, 0.0, -0.09], ["O", -0.01, -1.91, -0.1], ["Pb", -0.02, -0.05, 2.81], ["Ti", 1.99, -2.01, 0.25], ["Ti", -2.01, 1.99, 0.27], ["Ti", 2.01, 2.0, 0.29], ["Ti", -2.02, -2.0, 0.27], ["Pb", -0.06, 0.01, -2.89], ["O", -2.02, 2.01, 2.02], ["O", 2.01, 1.99, 2.05], ["O", 2.02, -2.04, 2.0], ["O", -2.02, -2.02, 2.02], ["O", 1.89, -1.9, -2.53], ["O", 1.9, 1.91, -2.55]], "+2": [["O", 0.0, 1.93, -0.02], ["O", 0.0, -1.93, -0.02], ["O", 1.93, 0.01, -0.02], ["O", -1.93, 0.0, -0.02], ["Pb", -0.02, 0.04, -2.71], ["Ti", 1.98, -1.99, 0.34], ["Ti", -1.99, 1.98, 0.36], ["Ti", 1.98, 1.98, 0.39], ["Ti", -1.99, -1.98, 0.35], ["Pb", -0.02, -0.04, 2.93], ["O", 1.98, 1.96, 2.15], ["O", -2.0, 1.99, 2.11], ["O", -2.0, -2.01, 2.1], ["O", 2.0, -2.01, 2.1], ["O", -1.86, -1.86, -2.51], ["O", 1.88, -1.88, -2.49]], "0, not settled": [["O", 0.0, 1.94, -0.05], ["O", 0.0, -1.94, -0.04], ["O", 1.95, 0.01, -0.06], ["O", -1.95, 0.0, -0.04], ["Pb", -0.01, 0.03, -2.64], ["Ti", 1.96, -1.95, 0.32], ["Ti", -1.96, 1.96, 0.32], ["Ti", -1.96, -1.96, 0.31], ["Ti", 1.96, 1.96, 0.35], ["Pb", -0.01, -0.02, 2.85], ["O", 1.95, 1.94, 2.11], ["O", -1.99, 2.0, 2.09], ["O", -1.99, -2.01, 2.07], ["O", 1.99, -2.0, 2.09], ["O", -1.84, -1.84, -2.56], ["O", 1.87, -1.86, -2.56]]}}}, "notes": {"on all the methods": ["Charges from +6 to 0 were calculated, in a supercell of 60 atoms whose images lie 9.7 Å apart. There, at one mean-value k-point, away from Γ, VASP relaxed 141 defect structures with PBEsol, and then, with r²SCAN, the best at each charge that the defect held. A relaxation stops, often at its first step in the second functional, once it is predicted to gain under 4 meV more in the first or 8 meV in the second (16 after its first step), and that gain is counted. One that runs out of steps may have up to 50 meV left. The size correction (after Kumagai and Oba) uses a static permittivity of 17 to 52 by axis. Of the structures in PBEsol, 84 began from random places, at charges of +6, +5, +4, +3, +2, +1 and 0, and 16 of these came to no usable end. Where PBEsol left other forms near the best there, the lowest few were relaxed in r²SCAN too. Last, six in PBEsol began from the best structure of a nearby charge. That stage, with its finds carried to nearby charges, lowered the first supercell's own state by 0.34 eV at +6 and 0.21 eV at +5. Since the first supercell's size can decide between close structures, one more of them, at a charge of +4, was relaxed in r²SCAN in a larger one too. No clearly lower state came of that. Afterwards the best structure was relaxed again in r²SCAN with another net moment: 2 μB at +6. Such starting structures were picked by the spins that a hybrid or a second code had found in a first pass, by close d orbitals, or by the next charge's new spin. That gave a lower state, in the first supercell by 0.41 eV at +6 (from 0 to 2 μB).", "Only its likeliest places and some random ones were calculated, so a lower one may have been missed.", "A guest that takes a host atom's site, and leaves that atom between the others, can count as this defect too, but the search often misses such forms. The values aren't compared with those of the two as separate defects, which may cost less.", "Only the nearest neighbours are listed, so longer bonds may be left out.", "Every value leaves out spin–orbit coupling, which in r²SCAN narrows the host's gap by 0.02 eV (1%).", "The host was relaxed with its symmetry kept. On a coarser k-mesh that both codes took, VASP's gap with the supercell's PAW files differs from our DFT code's in HSE06 by −0.065 eV (−2.1%), and in DD-RSH-CAM by −0.062 eV (−1.7%). The conduction-band bottom is set by our DFT code's gap, so depths below it from VASP's cells would change by as much against VASP's own.", "DD-RSH-CAM's share of exact exchange comes from the electronic permittivity in r²SCAN, and wasn't made self-consistent. Fitted to the screening in the random-phase approximation on r²SCAN's bands, its inverse range is 1.40 Å⁻¹.", "The search can still miss a lower structure. In 91 settled defects of a random sample, twelve further random starting structures at each charge that they held lowered the least energy at some Fermi level by over 0.1 eV in 11, in r²SCAN's first supercell. The median of those falls was 0.4 eV (17% of the gap), and the largest 1.9 eV. Counting unstable charges too, 27 of 424 states fell by over 0.1 eV. This record's values include no such further random structures.", "At a charge of +6 and +5, the stage with random starts replaced the search's earlier state, for a gain of under 0.5 eV. That earlier state didn't go on to any larger supercell or hybrid, where it could be the lower. ", "To scale any error here, 0.1 eV is 3.3% of this crystal's gap in HSE06. The tests and other runs of ours that the methods' notes cite mostly used earlier builds of the programs."], "on r²SCAN": ["Unless it is said below, a deep level stays put while those edges move, so its depth changes by that edge's shift.", "With r²SCAN, VASP also relaxed the states that are stable or nearly so in a larger supercell, of 115 atoms whose images lie 12.2 Å apart, and corrected them likewise. That changed their energies by +0.41 eV at +6, +0.09 eV at +5, −0.14 eV at +4, −0.03 eV at +3, −0.08 eV at +2, +0.11 eV at +1 and +0.12 eV at 0. The results include those changes, while the structures and the relaxation that follows a capture are the first cell's. Any other charge takes the change of the nearest one that was repeated. Counting from the valence-band top, the first cell alone gave (+6/+5) at 0.19 eV; (+5/+3) at 0.25 eV; (+3/+2) at 0.97 eV; (+2/0) at 2.70 eV. Not all of that is settled. A still larger cell might move (+5/+4) and (+4/+3) by up to as much again, either way.", "At a charge of 0 the electron has a wide orbital made of the band's own states, so that electron's energy is counted from the conduction-band bottom, and moves with it from r²SCAN to HSE06. It isn't clear whether one of its orbitals shifts with a band edge from r²SCAN to HSE06, which leaves its donor level and its acceptor level unsettled.", "At a charge of +4, with two unpaired electrons and 89% of the atoms' spin on one Cr, it has 5 O at 1.87 to 1.93 Å, and one O atom has moved 1.0 Å towards it. At a charge of +3, with three unpaired electrons and 88% of the atoms' spin on one Cr, it has 4 O at 1.90 Å, and one Pb atom has moved 1.1 Å away from it. At a charge of +5, with one unpaired electron and 76% of the atoms' spin on one Cr, it has 5 O at 1.81 to 1.90 Å, and one O atom has moved 1.0 Å towards it. At a charge of +2, with four unpaired electrons and 87% of the atoms' spin on one Cr, it has 4 O at 1.93 Å, and one Pb atom has moved 1.0 Å away from it. At a charge of 0, with two unpaired electrons and 66% of the atoms' spin on one Cr, it has 4 O at 1.95 Å, and one Pb atom has moved 0.8 Å away from it.", "From its element at 0 K, whatever else that would form, it costs 2.10 eV less.", "The atoms then move, by 2.3 amu^½ Å in mass-weighted distance, and give 0.41 eV to phonons, so the emission peaks at 1.73 eV. Of that relaxation, 0.16 eV is the correction for the cell's size, mostly for the ions' polarisation beyond it. The motion and its forces are only those within the cell. By the forces that set off that motion, the phonons' mean energy is 56 meV, and so the Huang–Rhys factor is 7.3. That makes the band 0.35 eV wide at half its height in the cold, and 0.40 eV at 300 K. The two states' parabolas cross 1.8 eV up, which is the classical barrier to capture without light. Any error in HSE06's gap passes into these energies. Stiff modes rule the phonons' mean energy, so the Huang–Rhys factor is a lower bound. This isn't the light of a transition within Cr's own d or f shells, which wasn't calculated. In our tests of an earlier version of this method in GaN, emission peaks were 0.15 to 0.9 eV too low, or 4 to 26% of its gap.", "Where Cr has a partly filled d or f shell, its levels are less sure, since r²SCAN misplaces such a shell. No run was made at a negative charge, since the search stops where PBEsol shows no level of the defect's own for more electrons, so such a state isn't ruled out. That near the valence-band top, and at so high a charge, (+5/+4) and (+4/+3) may not lie in the gap at all, given the error of the correction for the cell's size. At a charge of +5 the correction for the cell's size is 2.1 eV. It takes the charge as a point, and hasn't been tested here at so high a charge, so what rests on that state is less sure than usual.", "These numbers aren't settled, and are only for information. With the Fermi level at the valence-band top, the formation energy came out at 4.42 eV at a charge of 0. Counted from the valence-band top, the runs put the level (+2/0) at 2.79 eV.", "O₂ is taken as no richer than at 1000 K and 1 bar, and all else is at 0 K. With the Fermi level less than 0.69 eV above the valence-band top its energy is below zero, so it would form until it had pushed the Fermi level back.", "At a charge of +6, where it isn't stable, the last carriers may be the band's own, which only so small a cell holds near the defect. The size correction reaches 2.4 eV in the first supercell, so the energy at a charge of +6, +5 and +4 is less sure. The level (+5/+4) lies inside r²SCAN's own valence band, and would leave the gap if it moved with that edge to HSE06's. The level (+4/+3) lies inside r²SCAN's own valence band, and would leave the gap if it moved with that edge to HSE06's. The charge +4 is stable by only 0.05 eV, which is within this method's error, so it may not be stable at all. In such a compound of Pb and Ti, HSE06's gap may be too wide as well as too narrow, and the levels' depths err with it. The edges' error also passes into the formation energies of charged states, and of those with a shallow or localised carrier.", "The search was cut short on the side of more positive charges, so one that isn't counted may be stable near the valence band.", "The chemical potentials rest on energies at 0 K in r²SCAN, by our DFT code, of the elements, the host and any competing phases, each relaxed within its symmetry and searched for lower magnetic states in small cells. Those phases were picked from lists of known and predicted crystals by earlier calculations and learned potentials' estimates, so one may have been missed. Unmeasured cells that seem to be only the host with a little of the guest weren't counted."], "on HSE06": ["Our DFT code then relaxed the perfect cell and ten of the defect's structures in HSE06, on the same lattice. The perfect cell's atoms moved by up to 0.04 Å, which gained 0.22 eV, and the defect's structures were given the same moves beforehand. The valence-band top and the gap of 3.12 eV are HSE06's by our DFT code for the crystal's own cell, whose atoms were relaxed likewise, but on a k-mesh and with its symmetry kept. That widened the gap by 0.06 eV.", "A carrier that is widely spread in r²SCAN isn't shown to be localised in the hybrid. Such an electron's level is less sure, and for interstitial 3d metals in Si has come out too shallow.", "At each structure's end our DFT code searched for a lower electronic state, with the net spin free. The atoms were held in that search, so it can miss a state that is lower only once they have moved. For the states that count it found none more than 0.03 eV lower.", "At a charge of +1 the defect was also relaxed from the structure and spin that it has in DD-RSH-CAM, which gave the state that counts, whose gain on relaxing is from there. At a charge of 0 the defect was also relaxed from the structure and spin that it has in DD-RSH-CAM, which gave the state that counts, whose gain on relaxing is from there.", "With r²SCAN, VASP also relaxed the states that are stable or nearly so in a larger supercell, of 115 atoms whose images lie 12.2 Å apart, and corrected them likewise. That changed their energies by +0.41 eV at +6, +0.09 eV at +5, −0.14 eV at +4, −0.03 eV at +3, −0.08 eV at +2, +0.11 eV at +1 and +0.12 eV at 0. HSE06 wasn't run in that cell, and its energies at those charges are given the same changes. A still larger cell might move a level by up to as much again, either way. Any other charge takes the change of the nearest one that was repeated.", "As the Fermi level rises through the gap, the defect's charge goes from +6 to +3, then +2, then +1, then 0. (+6/+3) lies 0.11 eV above the valence-band top and 3.01 eV below the conduction-band bottom. It takes more than one electron at once (negative U), and there the charge +5 lies 0.53 eV higher and +4 lies 0.19 eV higher. (+3/+2) lies 0.84 eV above the valence-band top and 2.27 eV below the conduction-band bottom. (+2/+1) lies 2.82 eV above the valence-band top and 0.29 eV below the conduction-band bottom. (+1/0) lies 2.93 eV above the valence-band top and 0.18 eV below the conduction-band bottom. No negative state was found to be stable in the gap.", "Counting from the valence-band top, the study from r²SCAN's energies, in HSE06's gap of 3.06 eV on r²SCAN's structure, has (+5/+4) at 0.14 eV; (+4/+3) at 0.24 eV; (+3/+2) at 0.92 eV; (+2/0) at 2.79 eV. Not all of that study's levels are settled.", "At a charge of +3, with three unpaired electrons and 86% of the atoms' spin on one Cr, it has 4 O at 1.90 Å, and one Pb atom has moved 1.1 Å away from it. At a charge of +6, with two unpaired electrons and 89% of the atoms' spin on one Cr, it has 5 O at 1.73 to 1.91 Å, and one O atom has moved 1.7 Å towards it. At a charge of +2, with four unpaired electrons and 82% of the atoms' spin on one Cr, it has 4 O at 1.93 Å, and one Pb atom has moved 1.0 Å away from it. At a charge of +1, with three unpaired electrons and 72% of the atoms' spin on one Cr, it has 4 O at 1.95 Å, and one Pb atom has moved 1.1 Å away from it. At a charge of 0, with two unpaired electrons and 67% of the atoms' spin on one Cr, it has 4 O at 1.95 Å, and one Pb atom has moved 0.9 Å away from it.", "The defect's own relaxation in HSE06 gained 0.15 eV at +6, 0.04 eV at +5, 0.03 eV at +4, 0.03 eV at +3, 0.05 eV at +2, 0.05 eV at +1 and 0.06 eV at 0.", "At a charge of +3 the defect can capture an electron from the conduction-band bottom, which frees 2.27 eV. The atoms then move, by 2.3 amu^½ Å in mass-weighted distance, and give 0.59 eV to phonons, so the emission peaks at 1.68 eV. Of that relaxation, 0.23 eV is the correction for the cell's size, mostly for the ions' polarisation beyond it. The motion and its forces are only those within the cell. By the forces that set off that motion, the phonons' mean energy is 62 meV, and so the Huang–Rhys factor is 9.6. That makes the band 0.45 eV wide at half its height in the cold, and 0.49 eV at 300 K. The two states' parabolas cross 1.2 eV up, which is the classical barrier to capture without light. Any error in HSE06's gap passes into these energies. Stiff modes rule the phonons' mean energy, so the Huang–Rhys factor is a lower bound. This isn't the light of a transition within Cr's own d or f shells, which wasn't calculated. This hybrid's light, as it's calculated here, wasn't checked against measurement.", "Where Cr has a partly filled d or f shell, its levels are less sure, since its starting structures and spins come from semilocal functionals, and a hybrid too can misplace such a shell. No run was made at a negative charge, since the search stops where PBEsol shows no level of the defect's own for more electrons, so such a state isn't ruled out. That near the valence-band top, and at so high a charge, (+6/+3) may not lie in the gap at all, given the error of the correction for the cell's size. At a charge of +6 the correction for the cell's size is 0.7 eV. It takes the charge as a point, and hasn't been tested here at so high a charge, so what rests on that state is less sure than usual. The search stops at a charge of +6, though the defect may have more electrons to lose. So a level may be missing where the Fermi level is low.", "The charge +1 is stable by only 0.06 eV, which is within this method's error, so it may not be stable at all. In such a compound of Pb and Ti, HSE06's gap may be too wide as well as too narrow, and the levels' depths err with it."], "on DD-RSH-CAM": ["Our DFT code then relaxed the perfect cell and eight of the defect's structures in DD-RSH-CAM, on the same lattice. The perfect cell's atoms moved by up to 0.05 Å, which gained 0.43 eV, and the defect's structures were given the same moves beforehand. The valence-band top and the gap of 3.86 eV are DD-RSH-CAM's by our DFT code for the crystal's own cell, whose atoms were relaxed likewise, but on a k-mesh and with its symmetry kept. That widened the gap by 0.10 eV. DD-RSH-CAM's share of exact exchange falls from 100% at short range to 17% at long range, which is the inverse of the crystal's electronic permittivity, and is half way between at 0.3 Å. Where a band edge is made of d levels whose shell isn't full, DD-RSH-CAM's gap can be far too wide: by 1 to 3 eV in the monoxides from MnO to NiO (Liu et al., 2020, J. Phys.: Condens. Matter 32, 015502). In our tests it is 0.7 eV too wide in TiO₂, whose shell is empty, and in LiCoO₂, whose cobalt has no moment, it is 6.5 eV where HSE06 gives 4.2.", "At each structure's end our DFT code searched for a lower electronic state, with the net spin free. The atoms were held in that search, so it can miss a state that is lower only once they have moved. For the states that count it found none more than 0.03 eV lower.", "With r²SCAN, VASP also relaxed the states that are stable or nearly so in a larger supercell, of 115 atoms whose images lie 12.2 Å apart, and corrected them likewise. That changed their energies by +0.41 eV at +6, +0.09 eV at +5, −0.14 eV at +4, −0.03 eV at +3, −0.08 eV at +2, +0.11 eV at +1 and +0.12 eV at 0. DD-RSH-CAM wasn't run in that cell, and its energies at those charges are given the same changes. A still larger cell might move a level by up to as much again, either way. Any other charge takes the change of the nearest one that was repeated.", "As the Fermi level rises through the gap, the defect's charge goes from +6 to +3, then +2, then +1, then 0. (+6/+3) lies 0.25 eV above the valence-band top and 3.61 eV below the conduction-band bottom. No negative state was found to be stable in the gap.", "Counting from the valence-band top, the study from r²SCAN's energies, in HSE06's gap of 3.1 eV, has (+5/+4) at 0.14 eV; (+4/+3) at 0.24 eV; (+3/+2) at 0.92 eV; (+2/0) at 2.79 eV. Not all of that study's levels are settled.", "At a charge of +3, with three unpaired electrons and 88% of the atoms' spin on one Cr, it has 4 O at 1.90 Å, and one Pb atom has moved 1.1 Å away from it. At a charge of +6, with two unpaired electrons and 90% of the atoms' spin on one Cr, it has 5 O at 1.72 to 1.90 Å, and one O atom has moved 1.8 Å towards it. At a charge of +2, with four unpaired electrons and 85% of the atoms' spin on one Cr, it has 4 O at 1.94 Å, and one Pb atom has moved 1.1 Å away from it. At a charge of +1, with three unpaired electrons and 71% of the atoms' spin on one Cr, it has 4 O at 1.95 Å, and one Pb atom has moved 1.2 Å away from it. At a charge of 0, with two unpaired electrons and 66% of the atoms' spin on one Cr, it has 4 O at 1.95 Å, and one Pb atom has moved 0.9 Å away from it.", "The defect's own relaxation in DD-RSH-CAM gained 0.34 eV at +6, 0.26 eV at +5, 0.07 eV at +4, 0.07 eV at +3, 0.09 eV at +2, 0.51 eV at +1 and 0.53 eV at 0.", "Of that relaxation, 0.28 eV is the correction for the cell's size, mostly for the ions' polarisation beyond it. The motion and its forces are only those within the cell. By the forces that set off that motion, the phonons' mean energy is 65 meV, and so the Huang–Rhys factor is 9.4. That makes the band 0.47 eV wide at half its height in the cold, and 0.51 eV at 300 K. The two states' parabolas cross 1.9 eV up, which is the classical barrier to capture without light. Any error in DD-RSH-CAM's gap passes into these energies. Stiff modes rule the phonons' mean energy, so the Huang–Rhys factor is a lower bound. This isn't the light of a transition within Cr's own d or f shells, which wasn't calculated. This hybrid's light, as it's calculated here, wasn't checked against measurement.", "Where Cr has a partly filled d or f shell, its levels are less sure, since its starting structures and spins come from semilocal functionals, and a hybrid too can misplace such a shell. No run was made at a negative charge, since the search stops where PBEsol shows no level of the defect's own for more electrons, so such a state isn't ruled out. That near the valence-band top, and at so high a charge, (+6/+3) may not lie in the gap at all, given the error of the correction for the cell's size. At a charge of +6 the correction for the cell's size is 0.7 eV. It takes the charge as a point, and hasn't been tested here at so high a charge, so what rests on that state is less sure than usual. The search stops at a charge of +6, though the defect may have more electrons to lose. So a level may be missing where the Fermi level is low."]}, "run_times": ["HSE06 single point, with a search for lower states, in our DFT code, 2 runs (60 to 61 atoms): 287 to 396 s each on 8 vCPUs (AMD EPYC).", "HSE06 relaxation, with a search for lower states, in our DFT code, 11 runs (60 to 61 atoms): 192 to 2,447 s each on 8 vCPUs (AMD EPYC, Intel Xeon).", "HSE06 band edges of the host in our DFT code (5 atoms): 8 s on 16 vCPUs (AMD EPYC).", "HSE06 relaxation of the host's own cell in our DFT code (5 atoms): 46 s on 8 vCPUs (Intel Xeon).", "HSE06 band edges of the host in our DFT code (5 atoms): 23 s on 8 vCPUs (Intel Xeon).", "DD-RSH-CAM single point, with a search for lower states, in our DFT code, 2 runs (60 to 61 atoms): 433 to 551 s each on 8 vCPUs (AMD EPYC, Intel Xeon).", "DD-RSH-CAM relaxation, with a search for lower states, in our DFT code, 9 runs (60 to 61 atoms): 430 to 3,365 s each on 8 vCPUs (AMD EPYC, Intel Xeon).", "DD-RSH-CAM band edges of the host in our DFT code (5 atoms): 13 s on 16 vCPUs (AMD EPYC).", "DD-RSH-CAM relaxation of the host's own cell in our DFT code (5 atoms): 74 s on 8 vCPUs (Intel Xeon).", "DD-RSH-CAM band edges of the host in our DFT code (5 atoms): 29 s on 8 vCPUs (AMD EPYC).", "HSE06 single point of a reference in our DFT code (2 atoms): 29 s on 8 vCPUs (AMD EPYC).", "r²SCAN single point, with a search for lower states, in our DFT code, 6 runs (60 to 61 atoms): 57 to 176 s each on 8 vCPUs (AMD EPYC, Intel Xeon).", "r²SCAN single point of a reference in our DFT code (2 atoms): 8 s on 8 vCPUs (AMD EPYC)."]}